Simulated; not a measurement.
{"fragment": "cyclo[CH2CHCHCHCH2CHCHCH]", "formula": "C8H10", "face": "Rh(111)", "about": "Part of a network of reactions for the thermal atomic layer deposition of Rh on itself. The slab was cut from the crystal at rev-vdW-DF2's lattice (a = 3.811 Å), and is 6.6 Å thick, with its lowest 50% of atoms held. In rev-vdW-DF2's tests of this slab with Cl, CO and an adatom, a finer k-mesh than the energies' moved an energy of adsorption by up to 0.01 eV (0.6%), a wider cell (where the site was the same) by 0.04 eV (2.1%), and more held layers by 0.06 eV (3.0%), where the percentages are of those energies' mean size. The clean slab has no moment in rev-vdW-DF2, but r²SCAN+rVV10 has a magnetic state that is 3 meV an atom lower, which isn't used.", "method": "Plane-wave PAW DFT. rev-vdW-DF2 made the structures and vibrations, from starts that learned potentials proposed, and r²SCAN+rVV10, optB88-vdW and RPBE are single points on those structures. optB88-vdW is close kin to rev-vdW-DF2, so their agreement shows little, and RPBE has no dispersion, so it binds large fragments too weakly. A star marks what is adsorbed. Each fragment is alone in its cell on a clean face, where a film that grows is crowded and rough. Energies are electronic, with no zero-point energy unless they say so. The slab is Rh64, with its lowest 32 atoms held, in a cell of 1.01 nm² by 22.5 Å, with a dipole correction. Its k-mesh is 2×2 shifted for structures and 3×3 shifted for energies, which are extrapolated from a Gaussian smearing of 0.2 eV. Each energy had a search for lower electronic states. rev-vdW-DF2's also tested for a magnet, and the other methods have spin only where it found one. Free molecules and solids were relaxed in rev-vdW-DF2 too, in cells and meshes of their own, and each method has one cutoff for them and the slab. Atoms count as bonded within 1.22 times the sum of their covalent radii plus 0.1 Å, and hollows of different stacking aren't told apart. Wavenumbers are with the slab held still, so by the reduced mass the stretch of a bond to one of its atoms is too low, by up to about half where that atom is much the lighter.", "search": "The learned potential PET-MAD relaxed 112 starts, which were made by docking it at random sites. It then tried 96 changes to the lowest. Another learned potential relaxed 144 more starts. DFT relaxed 2 of the proposed structures.", "known_errors": ["Against 9 binding energies of H, O and small molecules on Ru, Rh and Ir, derived from measurements, the mean absolute error was 0.33 eV (29% of the mean size) in rev-vdW-DF2, 0.49 (43%) in r²SCAN+rVV10, 0.33 (29%) in optB88-vdW and 0.29 (25%) in RPBE. In rev-vdW-DF2, all of them were too strong. RPBE's error is mostly that of NH₃ and two alkanes, which it binds too weakly or not at all. In rev-vdW-DF2, 7 differences between them of over 0.2 eV (0.61 on average) were 25% off, and 100% had the right sign. So rev-vdW-DF2 missed our pass mark (0.2 eV and 25%, with differences under 50% off and 85% right in sign). Trends between faces are barely tested. No measured case had a halogen, a precursor or a large ligand, or was on Mo or a compound.", "A random 75 early fragments were searched again, about three times as hard and from another seed. In rev-vdW-DF2 that found a state over 0.1 eV lower (3% of a mean formation energy) in 6 of them, by at most 0.8 eV. The larger ones among them had had about 50 to 65 starts on PET-MAD, where later ones have 112."], "first_starts_that_became_something_else_on_PET-MAD": {"[CH]1[CH][CH]2[CH2][CH][CH][CH]2[CH2]1*": 5, "[CH]1[CH][CH]2[CH2][CH]2[CH][CH][CH2]1*": 4, "cyclo[CCHCH2CHCHCHCH2CH]* + H*": 4, "cyclo[CCH2CHCHCHCH2CHCH]* + H*": 2, "others": 1}, "formation_energy_eV": {"reaction": "8 CH4(g) → cyclo[CH2CHCHCHCH2CHCHCH]* + 11 H2(g)", "rev-vdW-DF2": 6.11, "r²SCAN+rVV10": 6.71, "optB88-vdW": 6.2, "RPBE": 9.39, "range": "3.28 eV, 46% of their mean size (0.60 eV without RPBE)", "signs": "agree"}, "in_rev-vdW-DF2": {"bonded": "C to 1 Rh (×6)", "bonds_to_the_slab_Å": {"C1–Rh(s)": [2.25], "C3–Rh(s)": [2.14], "C8–Rh(s)": [2.13], "C10–Rh(s)": [2.29], "C12–Rh(s)": [2.13], "C17–Rh(s)": [2.14]}, "own_bonds_Å": {"C1–C3": 1.43, "C3–C5": 1.52, "C5–C8": 1.52, "C8–C10": 1.45, "C10–C12": 1.43, "C12–C14": 1.52, "C1–C17": 1.45, "C14–C17": 1.52}, "bader_charge_e": -0.21, "bader_charges_e": {"C1": -0.1, "C3": -0.08, "C5": 0.06, "C8": -0.07, "C10": -0.11, "C12": -0.08, "C14": 0.06, "C17": -0.07}, "work_function_eV": {"clean": 5.43, "with_it": 4.24}, "d_band_centre_of_the_bonded_atoms_when_clean_eV": -1.77, "largest_move_of_a_slab_atom_Å": 0.15, "wavenumbers_cm-1": "89 102 116 214 216 279 313 317 358 366 399 509 535 587 650 669 721 777 794 825 850 862 868 910 955 980 999 1009 1067 1131 1172 1201 1218 1228 1282 1297 1318 1331 1369 1381 1385 1406 1411 1416 2762 2780 2850 2861 2946 2946 2957 2960 2967 2969", "structure_Å": "C1 0.00 0.00 2.07; H2 -0.90 -0.66 2.09; C3 -0.32 1.39 2.22; H4 -1.40 1.53 2.36; C5 0.47 2.49 2.90; H6 0.78 2.15 3.91; H7 -0.24 3.32 3.06; C8 1.68 3.09 2.20; H9 1.86 4.12 2.55; C10 2.92 2.36 2.05; H11 3.82 3.02 2.07; C12 3.24 0.97 2.20; H13 4.32 0.83 2.35; C14 2.45 -0.13 2.89; H15 3.16 -0.95 3.06; H16 2.15 0.22 3.91; C17 1.25 -0.74 2.20; H18 1.06 -1.76 2.57; Rh(s) 0.06 1.15 0.13; Rh(s) 1.44 3.47 0.11; Rh(s) 2.88 1.12 0.11; Rh(s) 1.49 -1.19 0.12"}, "run_times": ["a search for a fragment's poses with the learned potential PET-MAD (82 atoms): 718 s on 16 vCPUs (AMD EPYC).", "relaxations with a learned potential, and not DFT (82 atoms): 23 s on one shared H100.", "rev-vdW-DF2 relaxation of a slab, 3 runs (64 to 82 atoms): 27 to 144 s each on 16 vCPUs (AMD EPYC, Intel Xeon).", "rev-vdW-DF2 single point on a slab, with a search for lower electronic states, 3 runs (64 to 82 atoms): 21 to 420 s each on 16 vCPUs (AMD EPYC).", "r²SCAN+rVV10 single point on a slab, with a search for lower electronic states, 2 runs (64 to 82 atoms): 103 to 241 s each on 16 vCPUs (AMD EPYC).", "optB88-vdW single point on a slab, with a search for lower electronic states, 2 runs (64 to 82 atoms): 43 to 58 s each on 16 vCPUs (AMD EPYC).", "RPBE single point on a slab, with a search for lower electronic states, 2 runs (64 to 82 atoms): 26 to 60 s each on 16 vCPUs (AMD EPYC, Intel Xeon).", "rev-vdW-DF2 force constants of an adsorbate by finite differences in the DFT code, 3 runs (82 atoms): 682 to 788 s each on 16 vCPUs (AMD EPYC)."]}